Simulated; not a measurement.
{"formula": "Zr4Mn7Ge6", "space_group": "Im-3m", "property": "electric field gradients and quadrupole couplings", "method": {"name": "r²SCAN", "program": "dft", "known_error": "In our tests on 74 crystals, none a known magnet or with a U, 83 quadrupole couplings lay typically 10% from the measured ones, but small ones can be far off, and in four salts with nearly degenerate d orbitals Fe's Mössbauer splittings were mostly 1.6 to 3 times too large."}, "notes": ["The gradients are for atoms at rest. Vzz is the tensor's principal value of largest size. A coupling is the size of eQVzz/h, for the isotope's tabulated quadrupole moment Q (Stone, IAEA, INDC(NDS)-0833, 2021). A site's number counts its element's sites in the structure's order.", "The gradients are those of the magnetic state, whose order, uneven filling of the orbitals or slight distortion can give a site a gradient or an asymmetry that the structure's symmetry forbids. Where it makes a site's atoms differ, the largest is given. An NQR line leaves out the hyperfine field of that order, which would split it.", "The remaining notes are on the crystal's structure and ground state.", "r²SCAN can give a metal moments that are too large, or that the real one lacks, and can choose the wrong order.", "r²SCAN's large moments on Mn made several metals' volumes over 5% too large in our tests."], "caution": "Some of these results are doubtful; see the notes after them.", "values": {"sites": {"Zr": {"Vzz_1e21_V_per_m2": 7.54, "asymmetry": 0.0, "isotope": "91Zr", "quadrupole_coupling_size_MHz": 32.1, "highest_NQR_line_MHz": 9.63}, "Mn1": {"Vzz_1e21_V_per_m2": 0.0}, "Mn2": {"Vzz_1e21_V_per_m2": 0.69, "asymmetry": 0.0, "Vzz_axis": "along ⟨100⟩", "isotope": "55Mn", "quadrupole_coupling_size_MHz": 5.53, "highest_NQR_line_MHz": 1.66}, "Ge": {"Vzz_1e21_V_per_m2": 4.7, "asymmetry": 0.0, "isotope": "73Ge", "quadrupole_coupling_size_MHz": 22.3, "highest_NQR_line_MHz": 3.71}}}, "structure": {"cell": {"a": 8.152}, "sites": [["Zr", "8c", 0.25, 0.25, 0.25], ["Mn", "2a", 0, 0, 0], ["Mn", "12d", 0.25, 0, 0.5], ["Ge", "12e", 0.3124, 0, 0]], "relaxed_in": "r²SCAN", "starting_structure": "a calculated one from the Open Quantum Materials Database"}, "ground_state": {"method": "r²SCAN", "program": "dft", "energy_above_hull_meV_per_atom": 98, "magnetic_order": "ferrimagnetic"}, "notes_on_the_results": {"notes": ["By Löwdin's projections, Mn2's d orbitals hold 5.74 electrons, and dxy + dx²−y² − (dxz + dyz)/2 − dz² is +0.01, with z along the axis of Vzz. These counts move charge from anions to cations, so they compare only between sites with like neighbours, and to about 0.03 electron. A positive imbalance makes Vzz more positive, but uneven p orbitals, which aren't counted, often outweigh it.", "At Zr and Ge, a coarser mesh of k-points may change the gradient by up to a quarter, or by 0.04 × 10²¹ V/m² where it is small."]}, "run_times": {"this_property": ["r²SCAN single point with electric field gradients, 2 runs (17 atoms, spin-polarised): 14 s (7×7×7 k-mesh) and 66 s (9×9×9 k-mesh) on 16 vCPUs.", "r²SCAN single point (17 atoms, 7×7×7 k-mesh, spin-polarised): 53 s on 16 vCPUs (Intel Xeon).", "Together these used 35 vCPU-minutes."]}}